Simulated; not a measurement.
{"formula": "NaTlMg2Cl8", "space_group": "P2/m", "property": "relaxed structure and formation energy", "method": {"name": "r²SCAN", "program": "dft", "known_error": "On oxides and halides in our tests, it missed measured formation enthalpies by 0.07 eV per atom and volumes by 1% on average. Its competing phases and elements may have used any of our builds. Put on one zero, their energies agreed within 0.13 meV per atom in nine of ten, but about one magnetic run in fifty ended in another state."}, "notes": ["A learned potential took the relaxation's first steps, and DFT finished it. No distortion of lower symmetry was looked for, except any that an order of spins or orbitals brings, so the crystal may be unstable against one.", "The values with spin–orbit coupling rest on a further run, with no atom moved. All the others leave it out.", "The hull is built from a list of measured and predicted phases of these elements, in the same method. Most of those were relaxed by a learned potential and then loosely by DFT, which in a few left the potential's cell as it was.", "Without spin–orbit coupling, which lowers free atoms of Tl, Pb, Bi and Po, the cohesive energy is too high.", "A label such as Cl1 counts that element's sites, in the structure's order.", "The formation energy is relative to bcc Na, hcp Tl, hcp Mg and Cl₂ molecules.", "Our list of phases has no other structure of this formula, so none was compared.", "The gap of a halide in r²SCAN is typically 25 to 35% too narrow, by our tests."], "structure": {"cell": {"a": 5.963, "b": 7.612, "c": 6.297, "beta": 90.78}, "sites": [["Na", "1a", 0, 0, 0], ["Tl", "1b", 0, 0.5, 0], ["Mg", "2l", 0.5, 0.2431, 0.5], ["Cl", "2m", 0.2839, 0, 0.6554], ["Cl", "2n", 0.2735, 0.5, 0.6511], ["Cl", "4o", 0.2462, 0.2591, 0.1685]], "relaxed_in": "r²SCAN", "before_relaxation": {"source": "a calculated one from the Alexandria database", "space_group": "P2/m", "cell": {"a": 6.08, "b": 7.69, "c": 6.369, "beta": 90.92}, "sites": [["Na", "1a", 0, 0, 0], ["Tl", "1b", 0, 0.5, 0], ["Mg", "2l", 0.5, 0.2441, 0.5], ["Cl", "2m", 0.2911, 0, 0.6573], ["Cl", "2n", 0.2805, 0.5, 0.6537], ["Cl", "4o", 0.2416, 0.2589, 0.1719]]}}, "values": {"formation_energy_eV_per_atom": -1.685, "energy_above_hull_meV_per_atom": 45, "cohesive_energy_eV_per_atom": 3.1, "band_gap_eV": 2.13, "gap_is_direct": false, "least_direct_gap_eV": 2.22, "density_g_per_cm3": 3.25, "volume_Å3_per_atom": 23.82, "magnetic_order": "none", "formation_energy_with_spin_orbit_eV_per_atom": -1.677, "band_gap_with_spin_orbit_eV": 2.14, "least_direct_gap_with_spin_orbit_eV": 2.22, "dimensions_of_bonding": 3, "is_polar": false, "nearest_neighbours_Å": {"Mg–Cl": 2.47, "Tl–Cl": 2.57, "Na–Cl": 2.67}, "neighbours": {"Na": "6 Cl (4 at 2.67 and 2 at 2.77 Å) [NaCl₆ octahedron, angles 85 to 95°]", "Tl": "6 Cl (4 at 2.57 and 2 at 2.75 Å) [TlCl₆ octahedron]", "Mg": "6 Cl (2 at 2.47, 2 at 2.56 and 2 at 2.57 Å) [MgCl₆ octahedron, angles 81 to 98°]", "Cl1": "2 Mg at 2.47 Å (97° apart) and 1 Na at 2.77 Å", "Cl2": "2 Mg at 2.57 Å and 1 Tl at 2.75 Å", "Cl3": "1 Mg at 2.56 Å, 1 Tl at 2.57 Å and 1 Na at 2.67 Å"}, "shortest_distances_of_other_pairs_Å": {"Mg–Mg": 3.7, "Na–Tl": 3.81}, "lowest_mixture_of_other_formulas": [{"formula": "NaTlMgCl6", "space_group": "P-31c", "share_of_atoms": 0.75, "formation_energy_eV_per_atom": -1.584, "structure_is_from": "Alexandria"}, {"formula": "MgCl2", "space_group": "R-3m", "share_of_atoms": 0.25, "formation_energy_eV_per_atom": -2.164, "structure_is_from": "the Materials Project"}], "energy_above_that_mixture_meV_per_atom": 45}, "notes_on_the_results": {"notes": ["Through its 6 Cl, Na shares edges with 2 Tl, and corners with 8 Mg. Through its 6 Cl, Tl shares edges with 2 Na, and corners with 8 Mg. Through its 6 Cl, Mg shares edges with 2 Mg, and corners with 4 Na and 4 Tl.", "No moments survive from a start with parallel spins.", "The band gap is indirect, from the zone-boundary point k = (0.5, 0.5, 0) to Γ. The least direct gap lies at Γ. Here k is in the reciprocal axes of the conventional cell."]}, "run_times": {"relaxation_and_ground_state": ["The learned potential PET-MAD, first guess at the structure, which DFT may not use (12 atoms): 12 s on 4 vCPUs (Intel Xeon).", "r²SCAN single point, 3 runs (12 atoms): from 10 s (24 k-points) to 25 s (144 k-points) on 4 vCPUs (Intel Xeon), summing to 53 s.", "r²SCAN relaxation (12 atoms, 36 k-points, 5 steps): 12 s on 4 vCPUs (Intel Xeon).", "r²SCAN single point with band energies (12 atoms, 36 k-points, bands at 99 k-points): 10 s on 16 vCPUs (Intel Xeon).", "r²SCAN single point with band energies (12 atoms, 36 k-points, bands at 30 k-points): 18 s on 4 vCPUs (Intel Xeon).", "r²SCAN+SOC single point with band energies (12 atoms, 24 k-points, bands at 12 k-points): 9 s on 16 vCPUs (Intel Xeon).", "Together these used 11 vCPU-minutes."]}}